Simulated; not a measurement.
{"formula": "MgGe2Se3", "space_group": "Immm", "property": "dielectric response", "method": {"name": "r²SCAN perturbation theory, at 0 K", "program": "dft", "known_error": "In our tests against measurements, in r²SCAN, electronic permittivities of main-group and closed-shell compounds were typically 4% too high (65 crystals)."}, "notes": ["In our tests on crystals that have gaps under 1.5 eV and no Pb or Bi, the electronic permittivity was up to 40% off.", "The indices and the reflectance, at normal incidence, hold well below the gap and above the vibrations, and the polarisability is by Clausius and Mossotti's relation. A single permittivity is a mean over directions, and the single index and the reflectance follow from the mean electronic permittivity. The principal indices are listed lowest first, and the birefringence is their spread.", "Tensors have x along a and y in the plane of a and b, and a Born tensor is that of the atom at its site's listed position, with a row for each direction of the field. An element's sites are numbered in the structure's order.", "The listed frequencies are harmonic, at Γ and transverse, with each degenerate set given once, and a negative one is imaginary. Stability away from Γ wasn't calculated."], "caution": "Some of these results are doubtful; see the notes after them.", "structure": {"cell": {"a": 3.962, "b": 5.588, "c": 11.849}, "sites": [["Mg", "2a", 0, 0, 0], ["Ge", "4i", 0, 0, 0.335], ["Se", "2d", 0.5, 0, 0.5], ["Se", "4j", 0.5, 0, 0.1613]], "relaxed_in": "r²SCAN", "starting_structure": "a calculated one from the Alexandria database"}, "values": {"static_permittivity": null, "electronic_permittivity": 21.8, "ionic_permittivity": null, "refractive_index": 4.67, "principal_refractive_indices": [4.081, 4.349, 5.463], "birefringence": 1.383, "reflectance_below_the_gap": 0.419, "electronic_polarisability_Å3_per_formula_unit": 27.4, "static_permittivity_tensor": null, "electronic_permittivity_tensor": [[18.9, 0, 0], [0, 29.8, 0], [0, 0, 16.7]], "born_charges_e": [{"site": "Mg", "mean": 3.09, "tensor": [[3.1, 0, 0], [0, 2.32, 0], [0, 0, 3.84]]}, {"site": "Ge", "mean": 5.86, "tensor": [[5.73, 0, 0], [0, 7.3, 0], [0, 0, 4.53]]}, {"site": "Se1", "mean": -4.29, "tensor": [[-5.95, 0, 0], [0, -2.11, 0], [0, 0, -4.8]]}, {"site": "Se2", "mean": -5.26, "tensor": [[-4.31, 0, 0], [0, -7.41, 0], [0, 0, -4.05]]}], "infrared_active_frequencies_cm-1": [-101, -61, 52, 108, 122, 141, 169, 190, 216], "permittivity_that_each_adds": null, "other_optical_frequencies_cm-1": [-61, 64, 92, 116, 140, 144], "highest_polar_longitudinal_frequency_cm-1": 248}, "ground_state": {"method": "r²SCAN", "program": "dft", "energy_above_hull_meV_per_atom": 106, "magnetic_order": "none"}, "notes_on_the_results": {"notes": ["The least direct gap is only 0.81 eV in r²SCAN, whose gaps are usually too narrow, so the electronic permittivity and the figures that grow with it may be too large. In our tests r²SCAN's ε∞ was 7% above measurement in GaAs, but 29% in Cu₂O, whose band edge has d states.", "The static permittivity is too unsure to count as a result. A vibration at Γ is imaginary, at 101i cm⁻¹, so in r²SCAN the crystal would distort, unless zero-point motion or heat holds it. The ions' response holds only at a minimum. Moving the atoms along the vibration at 101i cm⁻¹ would lower the space group to Imm2. From the electrons and the real vibrations alone, the static permittivity would be 24.7 along a, 32.8 along b and 240 along c, with a mean of 99.3. That leaves out a polar vibration that came out imaginary or at zero, so a real crystal's value may be far higher for a field along that vibration's dipole.", "The lowest optical vibration's kinetic energy is 55% Ge and 45% Se, and the highest one's 84% Mg and 10% Ge.", "By site, the lowest vibration's kinetic energy is 55% Ge and 45% Se2.", "The structure's symmetry forbids piezoelectricity.", "The remaining notes are on the crystal's structure and ground state.", "At its size, the gap in r²SCAN is typically 20 to 40% too narrow, by our tests, and can be under half the real one."]}, "run_times": {"this_property": ["r²SCAN DFPT Γ-point phonons, permittivity and Born charges with their ground state (6 atoms, 200 k-points, 1,350-point k-mesh for the density and further k-points of its own for the field's response): 58 s on 16 vCPUs (Intel Xeon)."]}}